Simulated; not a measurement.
{"material": "amorphous Nb₆₁La₁₇Ti₁₂Si₁₀ oxide", "nominal_atomic_percent": {"La": 5.28, "Nb": 18.94, "O": 68.94, "Si": 3.11, "Ti": 3.73}, "how_its_cells_were_made": "The learned potential PET-MAD-S 1.6 cooled 6 melts of about 99 atoms (starting temperature 3100 to 3800 K) at 69 to 84 K/ps, with its pressure corrected to DFT's, to 45% of their starting temperature, and then to 300 K in a few ps. VASP, in r²SCAN+rVV10 without spin, then relaxed each glass's atoms and volume at 0 K. Springs kept the hot anions from pairing. So fast a quench leaves more disorder than a real glass has, and the composition may really crystallise or unmix.", "cell": "Number 4 of 6. One cell's values scatter about the glass's.", "atoms_in_the_cell": {"La": 5, "Nb": 19, "O": 69, "Si": 3, "Ti": 4}, "structure": {"method": "A learned potential's quench, last relaxed in r²SCAN+rVV10 by our DFT code.", "cubic_cell_side_angstrom": 11.043, "positions_angstrom": {"La": [[6.26, 5.8, 9.29], [1.64, 3.08, 1.12], [5.96, 8.97, 4.54], [6.0, 9.14, 0.52], [0.89, 1.18, 8.47]], "Nb": [[5.74, 2.56, 0.88], [8.98, 4.45, 4.35], [3.85, 0.99, 6.26], [10.88, 4.67, 7.02], [8.62, 10.67, 6.37], [5.76, 9.23, 8.13], [3.23, 0.01, 1.27], [6.08, 4.05, 5.91], [9.11, 9.66, 9.69], [4.31, 5.53, 1.48], [8.58, 2.49, 7.68], [3.56, 6.78, 6.36], [2.5, 5.41, 9.67], [7.39, 6.12, 1.64], [9.59, 4.23, 10.06], [2.92, 8.48, 2.92], [8.59, 7.31, 6.63], [0.6, 7.81, 8.44], [0.44, 6.37, 1.12]], "O": [[8.49, 5.07, 0.18], [2.04, 7.97, 6.73], [1.85, 9.41, 4.26], [3.89, 7.41, 1.46], [5.41, 2.15, 10.12], [6.89, 4.01, 7.57], [2.14, 3.65, 9.78], [8.61, 5.75, 3.06], [2.27, 5.5, 0.67], [2.25, 5.68, 5.43], [9.42, 3.18, 3.04], [2.81, 1.9, 4.98], [9.12, 9.31, 7.71], [0.76, 9.59, 8.11], [10.11, 0.07, 9.82], [4.69, 10.81, 5.25], [7.43, 1.28, 6.93], [7.16, 9.92, 9.42], [3.23, 5.16, 3.01], [9.84, 7.36, 1.32], [0.14, 5.31, 10.54], [4.3, 5.49, 10.47], [9.32, 5.2, 8.38], [2.06, 9.61, 1.48], [10.2, 8.05, 9.69], [7.58, 8.21, 2.44], [1.15, 5.52, 8.06], [9.78, 0.83, 2.13], [8.48, 0.14, 4.52], [7.17, 3.66, 4.43], [3.71, 5.94, 8.04], [5.81, 6.26, 2.65], [5.01, 2.57, 6.12], [5.17, 8.11, 9.47], [9.24, 3.52, 6.2], [6.83, 9.96, 6.61], [7.2, 7.46, 7.89], [10.61, 3.17, 8.46], [4.66, 10.8, 8.07], [5.04, 5.56, 5.74], [6.18, 4.65, 0.94], [4.07, 3.45, 1.28], [4.38, 10.52, 10.69], [7.64, 2.31, 1.29], [1.33, 3.51, 3.68], [0.91, 3.13, 6.32], [8.32, 8.52, 5.31], [4.4, 9.73, 2.52], [2.52, 1.06, 10.66], [2.08, 0.05, 6.56], [0.25, 1.27, 4.46], [10.19, 2.86, 0.48], [1.78, 7.33, 9.8], [10.7, 5.15, 5.05], [8.03, 5.8, 5.71], [10.05, 9.38, 2.93], [3.88, 7.71, 4.37], [0.11, 5.02, 2.19], [7.02, 7.12, 0.08], [5.12, 1.02, 1.62], [8.27, 2.85, 9.51], [1.44, 7.08, 2.71], [4.88, 8.21, 6.69], [9.77, 0.95, 7.32], [8.62, 9.55, 0.57], [3.22, 1.73, 8.12], [2.39, 1.25, 2.26], [10.53, 10.06, 5.59], [10.48, 6.98, 6.98]], "Si": [[9.21, 2.27, 1.68], [1.29, 2.41, 4.88], [9.06, 8.69, 1.89]], "Ti": [[10.14, 11.03, 3.75], [1.23, 9.62, 5.96], [1.6, 5.35, 3.81], [4.1, 0.96, 9.53]]}}, "density": {"method": "The volume that VASP's r²SCAN+rVV10 gave after the learned potential's quench.", "known_error": "It was 4% from the measured density (root mean square) in 45 oxide glasses and dense films.", "g_per_cm3": 4.73}, "thermal_conductivity": {"method": "Calculated by the harmonic theory of Allen and Feldman, in r²SCAN+rVV10 without spin, by our plane-wave PAW DFT code. That relaxed the cell's atoms again at its volume, to 0.003 eV/Å, and found its force constants by perturbation theory, at 500 eV and Γ. They were interpolated to 4×4×4 wavevectors, with the long-ranged forces of the Born charges. A mode's diffusivity sums its couplings to the others by the heat flux, and we gave that sum's delta function a Gaussian's standard deviation of 1.1 meV, which is four spacings of the lower half of the modes. The modes have Bose–Einstein statistics, and the structure is frozen at every temperature. Anharmonicity, the long free paths of sound waves, any electrons' heat and a film's interfaces are left out.", "known_error": "It usually reads low, and it failed its check on films. For about 55 bulk oxide glasses at room temperature, it gave a median 0.8 of the measured value, and 0.65 to 1.1 for eight in ten. About a quarter of those were measured as diffusivities, which we multiplied by our own heat capacities. For 19 oxide and nitride films the median was 0.8 too, but that range was 0.5 to 1.6, and it predicted the changes between one laboratory's films no better than assuming none. In–Zn and In–Ga–Zn oxides read 0.45 to 0.75, and no oxide of Hf or Zr could be checked. Other temperatures are nearly unchecked, and the cold values can be much lower still, as Si₃N₄'s was at 100 K.", "at_300_k_w_per_m_k": 0.819, "along_x_y_and_z_at_300_k_w_per_m_k": [0.836, 0.814, 0.807], "by_temperature_w_per_m_k": {"100 K": 0.407, "150 K": 0.568, "200 K": 0.681, "250 K": 0.761, "300 K": 0.819, "400 K": 0.893, "500 K": 0.936, "600 K": 0.962}}, "dielectric_response": {"method": "Perturbation theory in r²SCAN+rVV10 by our DFT code, on a shifted 2×2×2 mesh, with the ions' part from the harmonic modes at Γ. One soft mode can dominate that part in a cell.", "known_error": "These weren't themselves checked against measurements. In 356 oxide cells both constants were a median 2% above those of a method in VASP, whose static constant erred by about 25% against measured oxides. That one was 1.6 to 1.8 times too high for five of nine films with much La or Zr, and only 0.4 to 0.6 of the four highest measured constants, those of Nb₂O₅, SrTa₂O₆, LaLuO₃ and a bismuth borate.", "electronic_dielectric_constant": 4.58, "static_dielectric_constant": 26.5, "mean_born_charges_e": {"La": 4.47, "Nb": 6.08, "O": -2.48, "Si": 4.43, "Ti": 4.97}}, "run_times": ["r²SCAN+rVV10 relaxation, perturbation theory with a field and Allen–Feldman sums in our DFT code (100 atoms): 560 s on 16 vCPUs (AMD EPYC)."]}